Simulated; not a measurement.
{"formula": "Ca2Ag2US6", "space_group": "C2/m", "property": "spin–orbit splittings at the band edges", "method": {"name": "r²SCAN with spin–orbit coupling", "program": "dft", "known_error": "In our tests on 11 semiconductors with no atom heavier than tellurium, r²SCAN's split-off energies were typically 5% under the measured ones (in Carrier and Wei, arXiv:cond-mat/0403409), while its gaps are usually too narrow, and its spin splittings have had only one test against measurement (Sakano et al., arXiv:1205.3005)."}, "notes": ["The bands, and so the gap, were made self-consistent with spin–orbit coupling, with no atom moved.", "The crystal has an inversion, which with time reversal keeps every level twofold, so no band's spins are split.", "Coordinates of k are in the reciprocal axes of the conventional cell.", "The remaining notes are on the crystal's structure and ground state.", "r²SCAN+rVV10 puts Cu's and Ag's filled d levels too high, so such a compound's gap is typically 0.6 to 1.1 eV too narrow, and can close.", "With spin–orbit coupling a gap in r²SCAN+rVV10 is usually too narrow, so it needn't be nearer the real one than the gap without."], "structure": {"cell": {"a": 7.019, "b": 12.079, "c": 6.309, "beta": 103.18}, "sites": [["Ag", "4g", 0, 0.1276, 0], ["Ca", "4h", 0, 0.3321, 0.5], ["U", "2c", 0, 0, 0.5], ["S", "4i", 0.262, 0, 0.2759], ["S", "8j", 0.2043, 0.1547, 0.732]], "relaxed_in": "r²SCAN+rVV10", "starting_structure": "a calculated one from the Alexandria database"}, "values": {"r²SCAN_gap_without_the_coupling_eV": 0.51, "r²SCAN_gap_with_the_coupling_eV": 0.38, "valence_top_at": "zone-boundary point k = (0, 1, 0.5)", "conduction_bottom_at": "Γ", "valence_spin_splitting_meV": 0, "valence_spin_splitting_coefficient_α_eV_Å": 0, "conduction_spin_splitting_meV": 0, "conduction_spin_splitting_coefficient_α_eV_Å": 0}, "ground_state": {"method": "r²SCAN+rVV10", "program": "dft", "energy_above_hull_meV_per_atom": 63, "magnetic_order": "none"}, "notes_on_the_results": {"notes": ["Without the coupling, neither edge is a threefold level that lies clear of the other bands, so no split-off energy is given."]}, "run_times": {"this_property": ["r²SCAN single point, 2 runs (11 atoms): 10 s (36 k-points) and 18 s (135 k-points) on 4 vCPUs (Intel Xeon).", "r²SCAN single point with band energies, 2 runs (11 atoms, 96 k-points): 9 s (bands at 55 k-points) and 13 s (bands at 179 k-points) on 16 vCPUs.", "r²SCAN+SOC single point with band energies (11 atoms, 80 k-points, with a search for the band edges over many further k-points): 18 s on 16 vCPUs (Intel Xeon).", "Together these used 13 vCPU-minutes."]}}